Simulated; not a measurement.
{"formula": "Fr2AgCmF6", "space_group": "Fm-3m", "property": "relaxed structure and formation energy", "method": {"name": "r²SCAN", "program": "dft", "known_error": "On compounds of Pa to Cm in our tests, with or without rVV10, it missed over 50 measured formation enthalpies by 0.07 to 0.08 eV per atom and 147 volumes by 2.2% on average."}, "notes": ["DFT took every step of the relaxation. No distortion of lower symmetry was looked for, except any that an order of spins or orbitals brings, so the crystal may be unstable against one.", "The values with spin–orbit coupling rest on a further run, with no atom moved and the spins started along c. All the others leave it out. With Pa to Cm we haven't tested the coupling's effect on the formation energy against measurement, and it can differ much between functionals and between programs.", "The hull is built from a list of measured and predicted phases of these elements, in the same method. Most of those were relaxed by a learned potential and then loosely by DFT, which in a few left the potential's cell as it was.", "The density takes Cm's mass number as 247.", "Our list of phases has no other structure of this formula, so none was compared.", "Nearly all the compounds of Cm and Fr from which the hull is built are copies of like elements' compounds, so a missing competing phase is likelier than usual.", "Francium and curium have no stable isotopes, so this crystal is radioactive.", "The gap of a halide in r²SCAN is typically 25 to 35% too narrow, by our tests.", "With spin–orbit coupling a gap in r²SCAN is usually too narrow, so it needn't be nearer the real one than the gap without.", "r²SCAN can choose the wrong magnetic order, or give one to a crystal that really has none."], "caution": "Some of these results are doubtful; see the notes after them.", "structure": {"cell": {"a": 9.444}, "sites": [["Fr", "8c", 0.25, 0.25, 0.25], ["Ag", "4a", 0, 0, 0], ["Cm", "4b", 0.5, 0.5, 0.5], ["F", "24e", 0.2599, 0, 0]], "relaxed_in": "r²SCAN", "before_relaxation": {"source": "a guess, made by putting other elements into another crystal's structure, with its cell estimated from like compounds, by learned potentials and a fit to DFT's volumes", "space_group": "Fm-3m", "cell": {"a": 9.502}, "sites": [["Fr", "8c", 0.25, 0.25, 0.25], ["Ag", "4a", 0, 0, 0], ["Cm", "4b", 0.5, 0.5, 0.5], ["F", "24e", 0.2629, 0, 0]]}}, "values": {"formation_energy_eV_per_atom": -3.055, "energy_above_hull_meV_per_atom": 26, "band_gap_eV": 2.93, "gap_is_direct": false, "least_direct_gap_eV": 3.41, "density_g_per_cm3": 7.21, "volume_Å3_per_atom": 21.06, "magnetic_order": "ferromagnetic", "kind_of_order_is_decided_in_this_method": false, "net_moment_μB_per_formula_unit": 7.0, "formation_energy_with_spin_orbit_eV_per_atom": -3.045, "band_gap_with_spin_orbit_eV": 2.54, "dimensions_of_bonding": 3, "is_polar": false, "nearest_neighbours_Å": {"Cm–F": 2.27, "Ag–F": 2.45, "Fr–F": 3.34}, "neighbours": {"Fr": "12 F at 3.34 Å [FrF₁₂ cuboctahedron]", "Ag": "6 F at 2.45 Å [AgF₆ octahedron]", "Cm": "6 F at 2.27 Å [CmF₆ octahedron]", "F": "1 Cm at 2.27 Å, 1 Ag at 2.45 Å and 4 Fr at 3.34 Å"}, "lowest_mixture_of_other_formulas": [{"formula": "Fr2CmF5", "space_group": "Pnma", "share_of_atoms": 0.48, "formation_energy_eV_per_atom": -3.551, "structure_is_by_analogy": true}, {"formula": "Fr2AgF4", "space_group": "Cmce", "share_of_atoms": 0.233, "formation_energy_eV_per_atom": -2.274, "structure_is_by_analogy": true}, {"formula": "FrCm3F10", "space_group": "Fm-3m", "share_of_atoms": 0.187, "formation_energy_eV_per_atom": -4.074, "structure_is_by_analogy": true}, {"formula": "Ag2F", "space_group": "P-3m1", "share_of_atoms": 0.1, "formation_energy_eV_per_atom": -0.847, "structure_is_from": "the Materials Project"}], "energy_above_that_mixture_meV_per_atom": 26}, "notes_on_the_results": {"notes": ["Another state ties with parallel spins, which are shown by convention.", "The lowest orders that were compared lie within 1 meV per magnetic atom of each other, so in this method the crystal would order only below about 10 K, if at all, unless other pairs of spins couple more strongly.", "Through its 6 F, Ag shares corners with 6 Cm. Through its 6 F, Cm shares corners with 6 Ag. That count leaves out Fr.", "The formation energy is relative to bcc Fr (a calculated form, as the solid has never been made), fcc Ag, antiferromagnetic distorted double hcp Cm and F₂ molecules.", "The relaxed crystal is itself among the listed phases, one built by analogy with a form of Cs₂AgYF₆.", "The magnetic order is undecided, since the lowest states are too close to rank with confidence.", "The gap depends on the order: in r²SCAN and on the same k-points, another state, with opposed spins and no net moment, has a gap that is 0.07 eV wider.", "The band gap is indirect, from L to Γ. Both edges of the gap belong to the majority spin. The least direct gap within one spin lies at a point near k = (0.11, 0, 0). Here k is in the reciprocal axes of the conventional cell."]}, "run_times": {"relaxation_and_ground_state": ["r²SCAN single point, 5 runs (spin-polarised): from 16 s (10 atoms, 4×4×4 k-mesh, light settings) to 42 s (10 atoms, 6×6×6 k-mesh) on 4 vCPUs (Intel Xeon), summing to 2.3 min.", "r²SCAN single point (20 atoms, 108 k-points, spin-polarised): 20 s on 16 vCPUs (Intel Xeon).", "r²SCAN relaxation (10 atoms, 4×4×4 k-mesh, spin-polarised, 5 steps): 69 s on 4 vCPUs (Intel Xeon).", "r²SCAN single point with band energies, 4 runs (10 atoms, spin-polarised): from 23 s (3×3×3 k-mesh, bands at 10 k-points) to 43 s (6×6×6 k-mesh, bands at 15 k-points) on 4 vCPUs (Intel Xeon), summing to 2.3 min.", "r²SCAN+SOC single point with band energies (10 atoms, 3×3×3 k-mesh, bands at 10 k-points): 2.1 min on 4 vCPUs (Intel Xeon).", "r²SCAN+SOC single point with band energies (10 atoms, 3×3×3 k-mesh, with a search for the band edges over many further k-points): 2.0 min on 16 vCPUs (Intel Xeon).", "Together these used 68 vCPU-minutes."]}}